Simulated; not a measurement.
{"material": "amorphous Hf₃₇La₃₁Al₂₅Ba₇ oxide", "nominal_atomic_percent": {"Al": 9.43, "Ba": 2.64, "Hf": 13.96, "La": 11.7, "O": 62.26}, "how_its_cells_were_made": "The learned potential PET-MAD-S 1.6 cooled 6 melts of about 101 atoms (starting temperature 4200 to 4500 K) at 93 to 99 K/ps, with its pressure corrected to DFT's, to 45% of their starting temperature, and then to 300 K in a few ps. VASP, in r²SCAN+rVV10 without spin, then relaxed each glass's atoms and volume at 0 K. Springs kept the hot anions from pairing. So fast a quench leaves more disorder than a real glass has, and the composition may really crystallise or unmix.", "cell": "Number 4 of 6. One cell's values scatter about the glass's.", "atoms_in_the_cell": {"Al": 9, "Ba": 3, "Hf": 14, "La": 11, "O": 61}, "structure": {"method": "A learned potential's quench, last relaxed in r²SCAN+rVV10 by our DFT code.", "cubic_cell_side_angstrom": 11.158, "positions_angstrom": {"Al": [[0.3, 9.63, 1.75], [1.39, 3.3, 7.73], [3.31, 8.0, 8.44], [6.97, 3.85, 10.27], [10.02, 3.74, 5.38], [1.2, 3.91, 10.38], [2.52, 8.61, 0.18], [9.94, 2.31, 9.28], [2.71, 2.99, 1.8]], "Ba": [[10.51, 8.96, 9.44], [4.14, 3.03, 4.51], [1.25, 9.02, 4.67]], "Hf": [[4.55, 8.25, 5.48], [7.7, 3.06, 7.58], [8.43, 3.98, 2.24], [7.58, 9.07, 6.71], [5.59, 0.15, 6.14], [5.3, 10.08, 9.82], [9.63, 6.58, 6.69], [7.01, 7.18, 0.78], [3.75, 6.56, 2.78], [7.63, 1.47, 4.19], [5.27, 1.93, 0.1], [2.42, 0.03, 7.19], [6.38, 6.64, 8.62], [9.93, 0.23, 6.3]], "La": [[9.78, 5.7, 10.18], [7.02, 5.7, 4.71], [3.48, 5.73, 10.82], [8.74, 9.12, 3.26], [1.77, 5.8, 6.15], [1.79, 0.51, 10.42], [5.2, 10.33, 2.5], [0.11, 1.24, 3.34], [0.32, 5.91, 2.36], [8.5, 0.74, 0.71], [4.36, 3.07, 8.25]], "O": [[9.49, 2.06, 5.17], [9.81, 4.5, 0.99], [5.06, 3.82, 10.52], [7.61, 5.9, 2.42], [3.85, 9.67, 8.51], [0.92, 5.42, 0.01], [1.27, 10.35, 8.56], [6.01, 7.55, 6.79], [10.96, 8.18, 2.61], [10.14, 10.57, 4.47], [3.29, 4.64, 1.95], [0.09, 3.44, 9.12], [0.86, 0.34, 5.98], [4.18, 1.02, 9.88], [1.03, 9.54, 0.18], [5.56, 0.9, 4.25], [3.95, 8.5, 3.56], [6.79, 8.73, 1.98], [6.6, 2.37, 9.17], [7.46, 0.01, 2.81], [9.97, 10.5, 1.64], [4.4, 6.61, 8.75], [1.4, 10.65, 2.65], [9.02, 2.04, 2.59], [4.1, 1.85, 1.66], [4.1, 1.25, 6.83], [7.18, 2.98, 0.7], [0.26, 3.81, 6.41], [9.84, 4.47, 3.77], [8.36, 7.66, 5.33], [1.87, 2.67, 3.27], [8.81, 4.66, 6.39], [9.52, 9.65, 7.18], [3.89, 9.72, 0.2], [2.34, 7.72, 9.85], [7.86, 11.1, 5.73], [6.57, 2.12, 6.31], [10.92, 6.54, 8.14], [8.69, 3.61, 9.52], [1.75, 2.7, 0.35], [8.96, 7.47, 0.24], [7.04, 3.45, 3.85], [1.96, 1.72, 8.26], [10.35, 1.05, 10.38], [4.81, 6.24, 4.59], [8.24, 7.45, 8.07], [6.39, 10.3, 7.91], [6.48, 4.74, 7.81], [9.32, 1.7, 7.76], [2.82, 3.81, 6.62], [2.46, 7.37, 1.41], [7.13, 5.63, 10.35], [2.07, 6.19, 3.91], [3.75, 10.15, 5.81], [6.15, 9.44, 5.13], [10.98, 6.79, 5.34], [2.41, 4.23, 9.13], [2.93, 7.78, 6.72], [6.25, 0.11, 0.14], [5.09, 6.57, 1.23], [6.22, 8.27, 10.11]]}}, "density": {"method": "The volume that VASP's r²SCAN+rVV10 gave after the learned potential's quench.", "known_error": "It was 4% from the measured density (root mean square) in 45 oxide glasses and dense films.", "g_per_cm3": 6.76}, "thermal_conductivity": {"method": "Calculated by the harmonic theory of Allen and Feldman, in r²SCAN+rVV10 without spin, by our plane-wave PAW DFT code. That relaxed the cell's atoms again at its volume, to 0.003 eV/Å, and found its force constants by perturbation theory, at 500 eV and Γ. They were interpolated to 4×4×4 wavevectors, with the long-ranged forces of the Born charges. A mode's diffusivity sums its couplings to the others by the heat flux, and we gave that sum's delta function a Gaussian's standard deviation of 1.1 meV, which is four spacings of the lower half of the modes. The modes have Bose–Einstein statistics, and the structure is frozen at every temperature. Anharmonicity, the long free paths of sound waves, any electrons' heat and a film's interfaces are left out.", "known_error": "It usually reads low, and it failed its check on films. For about 55 bulk oxide glasses at room temperature, it gave a median 0.8 of the measured value, and 0.65 to 1.1 for eight in ten. About a quarter of those were measured as diffusivities, which we multiplied by our own heat capacities. For 19 oxide and nitride films the median was 0.8 too, but that range was 0.5 to 1.6, and it predicted the changes between one laboratory's films no better than assuming none. In–Zn and In–Ga–Zn oxides read 0.45 to 0.75, and no oxide of Hf or Zr could be checked. Other temperatures are nearly unchecked, and the cold values can be much lower still, as Si₃N₄'s was at 100 K.", "at_300_k_w_per_m_k": 0.716, "along_x_y_and_z_at_300_k_w_per_m_k": [0.719, 0.702, 0.726], "by_temperature_w_per_m_k": {"100 K": 0.37, "150 K": 0.501, "200 K": 0.598, "250 K": 0.667, "300 K": 0.716, "400 K": 0.776, "500 K": 0.809, "600 K": 0.828}}, "dielectric_response": {"method": "Perturbation theory in r²SCAN+rVV10 by our DFT code, on a shifted 2×2×2 mesh, with the ions' part from the harmonic modes at Γ. One soft mode can dominate that part in a cell.", "known_error": "These weren't themselves checked against measurements. In 356 oxide cells both constants were a median 2% above those of a method in VASP, whose static constant erred by about 25% against measured oxides. That one was 1.6 to 1.8 times too high for five of nine films with much La or Zr, and only 0.4 to 0.6 of the four highest measured constants, those of Nb₂O₅, SrTa₂O₆, LaLuO₃ and a bismuth borate.", "electronic_dielectric_constant": 3.86, "static_dielectric_constant": 19.2, "mean_born_charges_e": {"Al": 2.74, "Ba": 2.79, "Hf": 4.78, "La": 4.12, "O": -2.38}}, "run_times": ["r²SCAN+rVV10 relaxation, perturbation theory with a field and Allen–Feldman sums in our DFT code (98 atoms): 661 s on 16 vCPUs (AMD EPYC)."]}